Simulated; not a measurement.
{"material": "amorphous Zr₀.₈Lu₀.₂O₁.₉ on GaN", "family": "amorphous insulators on GaN and silicon carbide", "design": {"channel": "GaN", "host": "Zr", "guest": "Lu", "share": 0.2, "nitrogen": 0}, "what": "one periodic stack of amorphous Zr₀.₈Lu₀.₂O₁.₉ and GaN(0001), with two interfaces", "formula": "Ga120Lu8Zr32H18N120O85", "method": "Quenched from the melt with the learned potential PET-MAD, and partly relaxed in r²SCAN with the channel's inner planes held. The barriers use this stack's line-up, HSE06 edges for the channel, and dielectric-dependent PBE0 edges for the vibrating glass. The channel is two mirrored halves, whose backs are capped with hydrogen and face each other across a gap.", "check_against_measurements": {"summary": "Barriers for holes were compared with 18 photoemission values from three groups, mostly of simple oxides on GaN. A change of insulator within one group's values was 0.63 eV off, against 1.03 eV for predicting no change, but among the metal oxides alone it was hardly better than predicting no change. Barriers for electrons failed the same check (1.6 eV off, no better than no change), and oxynitrides, the interface's own dipole and the other properties are unchecked.", "properties": {"barrier for holes": {"bar": "missed, with an error in a change of 0.63 eV, where 0.5 was allowed and predicting no change gives 1.03", "least_change_taken_as_resolved": "0.65 eV"}}, "failed": {"barrier for electrons": "an error in a change of 1.63 eV, against a bar of 0.50 and 1.60 for predicting no change"}}, "known_limit": "Against 12 measured cases on GaN and SiC, ten of this method's conduction edges were within about 0.8 eV, as often high as low. MgO's was about 3 eV too low, and that of an oxide of Al and Ti 1.5 eV too high. So a change in the barrier for electrons between insulators was no better than predicting none.", "caveats": ["By our own rule, a cell is partly crystallised if its cations' strongest Bragg peak is over half a perfect crystal's. Glassy ones have 0.15 to 0.4 of it, and some lie between.", "The hybrid's gaps of these glasses can miss those of real films by about 2 eV either way. Silica's is 9.9 eV against a measured 8.9 (Afanas'ev and Stesmans, 2000), and MgO's barriers on GaN are 2.3 eV for holes and 0.1 for electrons, against a measured 1.2 and 2.8 (Supardan and colleagues, 2019)."], "against_photoemission": "This very pair wasn't compared. In the check's ZrO₂ on GaN, the insulator's conduction edge over the channel's valence edge is 0.32 eV below one group's measured value, and the barrier for holes is 0.75 eV above one group's measured value. This design may miss by another amount.", "quench_ps": 13.8, "partly_crystallised": false, "strongest_bragg_peak_of_the_cations": 0.465, "barriers_ev": {"electrons": 1.576, "holes": 0.937}, "r2scan_gap_at_one_k_point_ev": 2.262, "largest_force_left_ev_angstrom": 0.09, "structure_from_learned_potential": {"lattice_angstrom": [[9.567, 5.524, 0.0], [-9.567, 5.524, 0.0], [0.0, 0.0, 47.066]], "sites_fractional": [["Ga", 0.9933, 0.5015, 0.5966], ["Ga", 0.162, 0.833, 0.5981], ["Ga", 0.0, 0.9998, 0.5957], ["Ga", 0.165, 0.3362, 0.5953], ["Ga", 0.3315, 0.6685, 0.5959], ["Ga", 0.3337, 0.172, 0.5968], ["Ga", 0.4963, 0.5026, 0.5944], ["Ga", 0.6659, 0.8342, 0.5945], ["Ga", 0.4974, 0.9987, 0.5967], ["Ga", 0.6622, 0.3324, 0.5953], ["Ga", 0.8274, 0.6667, 0.5962], ["Ga", 0.827, 0.1639, 0.5956], ["N", 0.1616, 0.6674, 0.5832], ["N", 0.3302, 0.0008, 0.5841], ["N", 0.1662, 0.1697, 0.5824], ["N", 0.3288, 0.501, 0.5816], ["N", 0.4976, 0.8327, 0.5821], ["N", 0.4979, 0.3356, 0.5822], ["N", 0.6641, 0.6674, 0.5815], ["N", 0.8337, 0.0012, 0.5821], ["N", 0.6625, 0.1647, 0.582], ["N", 0.8296, 0.5014, 0.5825], ["N", 0.9964, 0.832, 0.5828], ["N", 0.9953, 0.3342, 0.5834], ["Ga", 0.1659, 0.6671, 0.5415], ["Ga", 0.3328, 0.9999, 0.5419], ["Ga", 0.167, 0.1671, 0.541], ["Ga", 0.3327, 0.5003, 0.5406], ["Ga", 0.4996, 0.8332, 0.5409], ["Ga", 0.4996, 0.3333, 0.5408], ["Ga", 0.6668, 0.6668, 0.5405], ["Ga", 0.8338, 0.0003, 0.5407], ["Ga", 0.6659, 0.166, 0.5408], ["Ga", 0.8331, 0.5004, 0.541], ["Ga", 0.9998, 0.8329, 0.5413], ["Ga", 0.9994, 0.3336, 0.5413], ["N", 0.0, 0.5, 0.5274], ["N", 0.1667, 0.8333, 0.5274], ["N", 0.0, 0.0, 0.5274], ["N", 0.1667, 0.3333, 0.5274], ["N", 0.3333, 0.6667, 0.5274], ["N", 0.3333, 0.1667, 0.5274], ["N", 0.5, 0.5, 0.5274], ["N", 0.6667, 0.8333, 0.5274], ["N", 0.5, 0.0, 0.5274], ["N", 0.6667, 0.3333, 0.5274], ["N", 0.8333, 0.6667, 0.5274], ["N", 0.8333, 0.1667, 0.5274], ["Ga", 0.0, 0.5, 0.4858], ["Ga", 0.1667, 0.8333, 0.4858], ["Ga", 0.0, 0.0, 0.4858], ["Ga", 0.1667, 0.3333, 0.4858], ["Ga", 0.3333, 0.6667, 0.4858], ["Ga", 0.3333, 0.1667, 0.4858], ["Ga", 0.5, 0.5, 0.4858], ["Ga", 0.6667, 0.8333, 0.4858], ["Ga", 0.5, 0.0, 0.4858], ["Ga", 0.6667, 0.3333, 0.4858], ["Ga", 0.8333, 0.6667, 0.4858], ["Ga", 0.8333, 0.1667, 0.4858], ["N", 0.1667, 0.6667, 0.4722], ["N", 0.3333, 1.0, 0.4722], ["N", 0.1667, 0.1667, 0.4722], ["N", 0.3333, 0.5, 0.4722], ["N", 0.5, 0.8333, 0.4722], ["N", 0.5, 0.3333, 0.4722], ["N", 0.6667, 0.6667, 0.4722], ["N", 0.8333, 1.0, 0.4722], ["N", 0.6667, 0.1667, 0.4722], ["N", 0.8333, 0.5, 0.4722], ["N", 0.0, 0.8333, 0.4722], ["N", 1.0, 0.3333, 0.4722], ["Ga", 0.1667, 0.6667, 0.4306], ["Ga", 0.3333, 1.0, 0.4306], ["Ga", 0.1667, 0.1667, 0.4306], ["Ga", 0.3333, 0.5, 0.4306], ["Ga", 0.5, 0.8333, 0.4306], ["Ga", 0.5, 0.3333, 0.4306], ["Ga", 0.6667, 0.6667, 0.4306], ["Ga", 0.8333, 1.0, 0.4306], ["Ga", 0.6667, 0.1667, 0.4306], ["Ga", 0.8333, 0.5, 0.4306], ["Ga", 0.0, 0.8333, 0.4306], ["Ga", 1.0, 0.3333, 0.4306], ["N", 0.0, 0.5, 0.417], ["N", 0.1667, 0.8333, 0.417], ["N", 0.0, 0.0, 0.417], ["N", 0.1667, 0.3333, 0.417], ["N", 0.3333, 0.6667, 0.417], ["N", 0.3333, 0.1667, 0.417], ["N", 0.5, 0.5, 0.417], ["N", 0.6667, 0.8333, 0.417], ["N", 0.5, 0.0, 0.417], ["N", 0.6667, 0.3333, 0.417], ["N", 0.8333, 0.6667, 0.417], ["N", 0.8333, 0.1667, 0.417], ["Ga", 0.0, 0.5, 0.3754], ["Ga", 0.1667, 0.8333, 0.3754], ["Ga", 0.0, 0.0, 0.3754], ["Ga", 0.1667, 0.3333, 0.3754], ["Ga", 0.3333, 0.6667, 0.3754], ["Ga", 0.3333, 0.1667, 0.3754], ["Ga", 0.5, 0.5, 0.3754], ["Ga", 0.6667, 0.8333, 0.3754], ["Ga", 0.5, 0.0, 0.3754], ["Ga", 0.6667, 0.3333, 0.3754], ["Ga", 0.8333, 0.6667, 0.3754], ["Ga", 0.8333, 0.1667, 0.3754], ["N", 0.1667, 0.6667, 0.3618], ["N", 0.3333, 1.0, 0.3618], ["N", 0.1667, 0.1667, 0.3618], ["N", 0.3333, 0.5, 0.3618], ["N", 0.5, 0.8333, 0.3618], ["N", 0.5, 0.3333, 0.3618], ["N", 0.6667, 0.6667, 0.3618], ["N", 0.8333, 1.0, 0.3618], ["N", 0.6667, 0.1667, 0.3618], ["N", 0.8333, 0.5, 0.3618], ["N", 0.0, 0.8333, 0.3618], ["N", 1.0, 0.3333, 0.3618], ["H", 0.3333, 1.0, 0.3401], ["H", 0.1667, 0.1667, 0.3401], ["H", 0.3333, 0.5, 0.3401], ["H", 0.5, 0.8333, 0.3401], ["H", 0.6667, 0.6667, 0.3401], ["H", 0.6667, 0.1667, 0.3401], ["H", 0.8333, 0.5, 0.3401], ["H", 0.0, 0.8333, 0.3401], ["H", 1.0, 0.3333, 0.3401], ["Ga", 0.0081, 0.5061, 0.9996], ["Ga", 0.1652, 0.8407, 0.0006], ["Ga", 0.0032, 0.0058, 0.0024], ["Ga", 0.1729, 0.3417, 0.9998], ["Ga", 0.343, 0.6743, 0.0002], ["Ga", 0.3382, 0.1718, 0.0074], ["Ga", 0.5079, 0.5112, 0.9976], ["Ga", 0.6727, 0.8408, 0.0007], ["Ga", 0.4982, 0.9987, 0.9977], ["Ga", 0.6776, 0.3399, 0.9991], ["Ga", 0.838, 0.6705, 0.002], ["Ga", 0.84, 0.1713, 0.9988], ["N", 0.1741, 0.6759, 0.0128], ["N", 0.3361, 0.0042, 0.0144], ["N", 0.1725, 0.1746, 0.0143], ["N", 0.3406, 0.5048, 0.0134], ["N", 0.5051, 0.8401, 0.014], ["N", 0.5077, 0.3411, 0.0117], ["N", 0.6702, 0.6714, 0.0141], ["N", 0.837, 0.007, 0.0145], ["N", 0.6674, 0.167, 0.0114], ["N", 0.8408, 0.5038, 0.0143], ["N", 0.0013, 0.839, 0.0154], ["N", 0.0051, 0.3377, 0.0139], ["Ga", 0.1676, 0.6674, 0.0547], ["Ga", 0.334, 0.9986, 0.056], ["Ga", 0.1659, 0.1679, 0.0562], ["Ga", 0.3346, 0.5006, 0.0548], ["Ga", 0.5007, 0.8343, 0.055], ["Ga", 0.5035, 0.3371, 0.0552], ["Ga", 0.6669, 0.6675, 0.0551], ["Ga", 0.8329, 0.0009, 0.0554], ["Ga", 0.6667, 0.1659, 0.0539], ["Ga", 0.835, 0.5005, 0.0553], ["Ga", 1.0, 0.8336, 0.056], ["Ga", 0.0003, 0.3337, 0.055], ["N", 0.0, 0.5, 0.0688], ["N", 0.1667, 0.8333, 0.0688], ["N", 0.0, 0.0, 0.0688], ["N", 0.1667, 0.3333, 0.0688], ["N", 0.3333, 0.6667, 0.0688], ["N", 0.3333, 0.1667, 0.0688], ["N", 0.5, 0.5, 0.0688], ["N", 0.6667, 0.8333, 0.0688], ["N", 0.5, 0.0, 0.0688], ["N", 0.6667, 0.3333, 0.0688], ["N", 0.8333, 0.6667, 0.0688], ["N", 0.8333, 0.1667, 0.0688], ["Ga", 0.0, 0.5, 0.1104], ["Ga", 0.1667, 0.8333, 0.1104], ["Ga", 0.0, 0.0, 0.1104], ["Ga", 0.1667, 0.3333, 0.1104], ["Ga", 0.3333, 0.6667, 0.1104], ["Ga", 0.3333, 0.1667, 0.1104], ["Ga", 0.5, 0.5, 0.1104], ["Ga", 0.6667, 0.8333, 0.1104], ["Ga", 0.5, 0.0, 0.1104], ["Ga", 0.6667, 0.3333, 0.1104], ["Ga", 0.8333, 0.6667, 0.1104], ["Ga", 0.8333, 0.1667, 0.1104], ["N", 0.1667, 0.6667, 0.124], ["N", 0.3333, 1.0, 0.124], ["N", 0.1667, 0.1667, 0.124], ["N", 0.3333, 0.5, 0.124], ["N", 0.5, 0.8333, 0.124], ["N", 0.5, 0.3333, 0.124], ["N", 0.6667, 0.6667, 0.124], ["N", 0.8333, 1.0, 0.124], ["N", 0.6667, 0.1667, 0.124], ["N", 0.8333, 0.5, 0.124], ["N", 0.0, 0.8333, 0.124], ["N", 1.0, 0.3333, 0.124], ["Ga", 0.1667, 0.6667, 0.1655], ["Ga", 0.3333, 1.0, 0.1655], ["Ga", 0.1667, 0.1667, 0.1655], ["Ga", 0.3333, 0.5, 0.1655], ["Ga", 0.5, 0.8333, 0.1655], ["Ga", 0.5, 0.3333, 0.1655], ["Ga", 0.6667, 0.6667, 0.1655], ["Ga", 0.8333, 1.0, 0.1655], ["Ga", 0.6667, 0.1667, 0.1655], ["Ga", 0.8333, 0.5, 0.1655], ["Ga", 0.0, 0.8333, 0.1655], ["Ga", 1.0, 0.3333, 0.1655], ["N", 0.0, 0.5, 0.1791], ["N", 0.1667, 0.8333, 0.1791], ["N", 0.0, 0.0, 0.1791], ["N", 0.1667, 0.3333, 0.1791], ["N", 0.3333, 0.6667, 0.1791], ["N", 0.3333, 0.1667, 0.1791], ["N", 0.5, 0.5, 0.1791], ["N", 0.6667, 0.8333, 0.1791], ["N", 0.5, 0.0, 0.1791], ["N", 0.6667, 0.3333, 0.1791], ["N", 0.8333, 0.6667, 0.1791], ["N", 0.8333, 0.1667, 0.1791], ["Ga", 0.0, 0.5, 0.2207], ["Ga", 0.1667, 0.8333, 0.2207], ["Ga", 0.0, 0.0, 0.2207], ["Ga", 0.1667, 0.3333, 0.2207], ["Ga", 0.3333, 0.6667, 0.2207], ["Ga", 0.3333, 0.1667, 0.2207], ["Ga", 0.5, 0.5, 0.2207], ["Ga", 0.6667, 0.8333, 0.2207], ["Ga", 0.5, 0.0, 0.2207], ["Ga", 0.6667, 0.3333, 0.2207], ["Ga", 0.8333, 0.6667, 0.2207], ["Ga", 0.8333, 0.1667, 0.2207], ["N", 0.1667, 0.6667, 0.2343], ["N", 0.3333, 1.0, 0.2343], ["N", 0.1667, 0.1667, 0.2343], ["N", 0.3333, 0.5, 0.2343], ["N", 0.5, 0.8333, 0.2343], ["N", 0.5, 0.3333, 0.2343], ["N", 0.6667, 0.6667, 0.2343], ["N", 0.8333, 1.0, 0.2343], ["N", 0.6667, 0.1667, 0.2343], ["N", 0.8333, 0.5, 0.2343], ["N", 0.0, 0.8333, 0.2343], ["N", 1.0, 0.3333, 0.2343], ["H", 0.3333, 1.0, 0.256], ["H", 0.1667, 0.1667, 0.256], ["H", 0.3333, 0.5, 0.256], ["H", 0.5, 0.8333, 0.256], ["H", 0.6667, 0.6667, 0.256], ["H", 0.6667, 0.1667, 0.256], ["H", 0.8333, 0.5, 0.256], ["H", 0.0, 0.8333, 0.256], ["H", 1.0, 0.3333, 0.256], ["O", 0.6703, 0.3209, 0.6334], ["O", 0.5445, 0.4807, 0.6841], ["O", 0.8187, 0.6749, 0.8044], ["O", 0.5433, 0.5374, 0.9583], ["O", 0.423, 0.8754, 0.7271], ["Zr", 0.7813, 0.9469, 0.8758], ["O", 0.1966, 0.6961, 0.9175], ["Zr", 0.7786, 0.4561, 0.8345], ["O", 0.8531, 0.0214, 0.6845], ["O", 0.475, 0.8954, 0.8476], ["O", 0.7922, 0.7022, 0.6922], ["O", 0.0328, 0.3527, 0.9154], ["Zr", 0.3637, 0.3558, 0.8338], ["Zr", 0.5433, 0.217, 0.8909], ["O", 0.1615, 0.8768, 0.8543], ["O", 0.1293, 0.6365, 0.6906], ["O", 0.7541, 0.8032, 0.846], ["Zr", 0.4185, 0.4389, 0.7535], ["O", 0.5665, 0.3861, 0.9068], ["O", 0.1651, 0.1641, 0.6804], ["O", 0.7247, 0.7036, 0.917], ["O", 0.701, 0.1967, 0.7415], ["Zr", 0.6884, 0.5091, 0.717], ["O", 0.51, 0.9802, 0.6352], ["O", 0.2584, 0.4779, 0.6897], ["O", 0.4488, 0.5892, 0.8446], ["O", 0.9787, 0.4983, 0.6376], ["O", 0.654, 0.2496, 0.8553], ["O", 0.1066, 0.848, 0.8012], ["O", 0.8457, 0.6738, 0.9635], ["Zr", 0.1533, 0.5203, 0.7245], ["Zr", 0.0202, 0.1751, 0.8273], ["Zr", 0.4128, 0.7072, 0.8705], ["O", 0.9736, 0.3145, 0.6806], ["Lu", 0.9108, 0.9013, 0.7128], ["O", 0.3418, 0.5762, 0.7433], ["O", 0.8102, 0.4688, 0.688], ["Lu", 0.2082, 0.8541, 0.7215], ["O", 0.89, 0.0045, 0.9116], ["O", 0.7118, 0.9206, 0.7344], ["Zr", 0.2014, 0.5244, 0.9364], ["O", 0.9498, 0.5261, 0.8036], ["Zr", 0.5169, 0.7616, 0.7258], ["O", 0.4342, 0.9591, 0.961], ["Zr", 0.6407, 0.9673, 0.6597], ["O", 0.4887, 0.52, 0.6332], ["Zr", 0.7855, 0.9566, 0.7755], ["O", 0.1616, 0.3457, 0.636], ["O", 0.0243, 0.0184, 0.6345], ["Zr", 0.101, 0.5006, 0.8277], ["Zr", 0.5553, 0.7111, 0.9341], ["O", 0.9979, 0.3146, 0.8044], ["Zr", 0.0333, 0.1807, 0.9351], ["O", 0.9652, 0.0622, 0.747], ["Zr", 0.0059, 0.1598, 0.6581], ["O", 0.7144, 0.3721, 0.9606], ["O", 0.211, 0.6594, 0.862], ["Zr", 0.6453, 0.6605, 0.659], ["O", 0.361, 0.0378, 0.9031], ["O", 0.8978, 0.6665, 0.8574], ["O", 0.2382, 0.6729, 0.8072], ["O", 0.6789, 0.1388, 0.6855], ["Lu", 0.8453, 0.166, 0.7173], ["O", 0.0157, 0.0181, 0.8583], ["O", 0.3702, 0.5899, 0.9076], ["O", 0.3657, 0.6611, 0.9614], ["Zr", 0.1446, 0.0747, 0.7682], ["Zr", 0.7957, 0.3196, 0.6613], ["O", 0.1745, 0.1577, 0.9129], ["Lu", 0.3495, 0.3625, 0.6638], ["O", 0.143, 0.8753, 0.9631], ["O", 0.8171, 0.5197, 0.751], ["O", 0.8066, 0.6625, 0.6357], ["O", 0.4372, 0.0307, 0.8068], ["O", 0.8202, 0.1484, 0.6358], ["Zr", 0.9744, 0.6792, 0.7723], ["O", 0.9516, 0.4686, 0.8575], ["O", 0.2096, 0.1911, 0.8095], ["Zr", 0.9693, 0.839, 0.8323], ["O", 0.0781, 0.8516, 0.9066], ["Zr", 0.7005, 0.5233, 0.9347], ["O", 0.8695, 0.1979, 0.9599], ["O", 0.0076, 0.847, 0.7478], ["O", 0.953, 0.9917, 0.8016], ["O", 0.0341, 0.5026, 0.961], ["Zr", 0.0363, 0.6559, 0.8846], ["Lu", 0.8423, 0.3333, 0.7728], ["Zr", 0.6264, 0.6491, 0.8174], ["O", 0.3362, 0.1898, 0.6362], ["O", 0.8172, 0.0988, 0.8486], ["O", 0.7446, 0.0932, 0.7918], ["O", 0.5191, 0.3374, 0.7345], ["Lu", 0.9614, 0.6757, 0.6658], ["O", 0.1203, 0.6621, 0.748], ["Lu", 0.9341, 0.8528, 0.9372], ["O", 0.6911, 0.2046, 0.9118], ["Zr", 0.277, 0.8889, 0.9342], ["O", 0.6723, 0.8486, 0.9621], ["O", 0.5639, 0.7769, 0.6841], ["Zr", 0.2153, 0.0182, 0.6614], ["Zr", 0.8537, 0.341, 0.934], ["O", 0.0657, 0.8708, 0.6903], ["O", 0.3096, 0.6555, 0.6343], ["O", 0.5977, 0.464, 0.8378], ["Zr", 0.164, 0.5246, 0.6584], ["O", 0.2867, 0.0339, 0.75], ["O", 0.8811, 0.5296, 0.9135], ["Zr", 0.6237, 0.1052, 0.8239], ["O", 0.3477, 0.0321, 0.6913], ["O", 0.1837, 0.3495, 0.9604], ["Lu", 0.492, 0.1231, 0.7278], ["O", 0.6245, 0.7791, 0.788], ["O", 0.5882, 0.8371, 0.8954], ["Zr", 0.2894, 0.855, 0.8244], ["O", 0.5977, 0.6156, 0.7366], ["O", 0.142, 0.8344, 0.6375], ["O", 0.4523, 0.4644, 0.7951], ["O", 0.1812, 0.3617, 0.8444], ["O", 0.6957, 0.3001, 0.8049], ["O", 0.6779, 0.8358, 0.634], ["O", 0.007, 0.0323, 0.9642], ["Zr", 0.1934, 0.0494, 0.8825], ["O", 0.9966, 0.3541, 0.7405], ["O", 0.2395, 0.2634, 0.7518], ["O", 0.3599, 0.213, 0.8619]]}, "structure_after_r2scan": {"lattice_angstrom": [[9.567, 5.524, 0.0], [-9.567, 5.524, 0.0], [0.0, 0.0, 47.066]], "sites_fractional": [["Ga", 0.994, 0.4979, 0.5966], ["Ga", 0.1618, 0.8294, 0.5979], ["Ga", 0.0005, 0.9971, 0.5955], ["Ga", 0.1655, 0.3326, 0.5953], ["Ga", 0.3315, 0.6655, 0.5957], ["Ga", 0.3342, 0.1683, 0.5968], ["Ga", 0.4964, 0.4996, 0.5944], ["Ga", 0.6661, 0.8308, 0.5947], ["Ga", 0.4985, 0.9955, 0.5967], ["Ga", 0.6634, 0.3295, 0.5956], ["Ga", 0.8281, 0.6637, 0.5961], ["Ga", 0.8276, 0.1606, 0.5958], ["N", 0.1618, 0.6643, 0.5831], ["N", 0.3308, 0.9975, 0.5841], ["N", 0.1671, 0.167, 0.5823], ["N", 0.3291, 0.4981, 0.5816], ["N", 0.4983, 0.8298, 0.582], ["N", 0.4988, 0.3329, 0.5824], ["N", 0.6645, 0.6644, 0.5815], ["N", 0.8338, 0.9983, 0.5821], ["N", 0.6634, 0.162, 0.582], ["N", 0.8304, 0.4985, 0.5825], ["N", 0.9967, 0.8292, 0.5827], ["N", 0.9957, 0.331, 0.5834], ["Ga", 0.1658, 0.6667, 0.5415], ["Ga", 0.3329, 0.9995, 0.5419], ["Ga", 0.1671, 0.167, 0.5411], ["Ga", 0.3327, 0.5, 0.5406], ["Ga", 0.4997, 0.833, 0.5409], ["Ga", 0.4998, 0.333, 0.541], ["Ga", 0.6669, 0.6666, 0.5406], ["Ga", 0.8337, 0.0, 0.5409], ["Ga", 0.6661, 0.1658, 0.541], ["Ga", 0.8332, 0.5001, 0.5412], ["Ga", 0.9997, 0.8326, 0.5413], ["Ga", 0.9994, 0.3333, 0.5414], ["N", 0.0, 0.5, 0.5274], ["N", 0.1667, 0.8333, 0.5274], ["N", 0.0, 0.0, 0.5274], ["N", 0.1667, 0.3333, 0.5274], ["N", 0.3333, 0.6667, 0.5274], ["N", 0.3333, 0.1667, 0.5274], ["N", 0.5, 0.5, 0.5274], ["N", 0.6667, 0.8333, 0.5274], ["N", 0.5, 0.0, 0.5274], ["N", 0.6667, 0.3333, 0.5274], ["N", 0.8333, 0.6667, 0.5274], ["N", 0.8333, 0.1667, 0.5274], ["Ga", 0.0, 0.5, 0.4858], ["Ga", 0.1667, 0.8333, 0.4858], ["Ga", 0.0, 0.0, 0.4858], ["Ga", 0.1667, 0.3333, 0.4858], ["Ga", 0.3333, 0.6667, 0.4858], ["Ga", 0.3333, 0.1667, 0.4858], ["Ga", 0.5, 0.5, 0.4858], ["Ga", 0.6667, 0.8333, 0.4858], ["Ga", 0.5, 0.0, 0.4858], ["Ga", 0.6667, 0.3333, 0.4858], ["Ga", 0.8333, 0.6667, 0.4858], ["Ga", 0.8333, 0.1667, 0.4858], ["N", 0.1667, 0.6667, 0.4722], ["N", 0.3333, 1.0, 0.4722], ["N", 0.1667, 0.1667, 0.4722], ["N", 0.3333, 0.5, 0.4722], ["N", 0.5, 0.8333, 0.4722], ["N", 0.5, 0.3333, 0.4722], ["N", 0.6667, 0.6667, 0.4722], ["N", 0.8333, 1.0, 0.4722], ["N", 0.6667, 0.1667, 0.4722], ["N", 0.8333, 0.5, 0.4722], ["N", 0.0, 0.8333, 0.4722], ["N", 1.0, 0.3333, 0.4722], ["Ga", 0.1667, 0.6667, 0.4306], ["Ga", 0.3333, 1.0, 0.4306], ["Ga", 0.1667, 0.1667, 0.4306], ["Ga", 0.3333, 0.5, 0.4306], ["Ga", 0.5, 0.8333, 0.4306], ["Ga", 0.5, 0.3333, 0.4306], ["Ga", 0.6667, 0.6667, 0.4306], ["Ga", 0.8333, 1.0, 0.4306], ["Ga", 0.6667, 0.1667, 0.4306], ["Ga", 0.8333, 0.5, 0.4306], ["Ga", 0.0, 0.8333, 0.4306], ["Ga", 1.0, 0.3333, 0.4306], ["N", 0.0, 0.5, 0.417], ["N", 0.1667, 0.8333, 0.417], ["N", 0.0, 0.0, 0.417], ["N", 0.1667, 0.3333, 0.417], ["N", 0.3333, 0.6667, 0.417], ["N", 0.3333, 0.1667, 0.417], ["N", 0.5, 0.5, 0.417], ["N", 0.6667, 0.8333, 0.417], ["N", 0.5, 0.0, 0.417], ["N", 0.6667, 0.3333, 0.417], ["N", 0.8333, 0.6667, 0.417], ["N", 0.8333, 0.1667, 0.417], ["Ga", 0.0, 0.5, 0.3754], ["Ga", 0.1667, 0.8333, 0.3754], ["Ga", 0.0, 0.0, 0.3754], ["Ga", 0.1667, 0.3333, 0.3754], ["Ga", 0.3333, 0.6667, 0.3754], ["Ga", 0.3333, 0.1667, 0.3754], ["Ga", 0.5, 0.5, 0.3754], ["Ga", 0.6667, 0.8333, 0.3754], ["Ga", 0.5, 0.0, 0.3754], ["Ga", 0.6667, 0.3333, 0.3754], ["Ga", 0.8333, 0.6667, 0.3754], ["Ga", 0.8333, 0.1667, 0.3754], ["N", 0.1667, 0.6667, 0.3618], ["N", 0.3333, 1.0, 0.3618], ["N", 0.1667, 0.1667, 0.3618], ["N", 0.3333, 0.5, 0.3618], ["N", 0.5, 0.8333, 0.3618], ["N", 0.5, 0.3333, 0.3618], ["N", 0.6667, 0.6667, 0.3618], ["N", 0.8333, 1.0, 0.3618], ["N", 0.6667, 0.1667, 0.3618], ["N", 0.8333, 0.5, 0.3618], ["N", 0.0, 0.8333, 0.3618], ["N", 1.0, 0.3333, 0.3618], ["H", 0.3333, 1.0, 0.3401], ["H", 0.1667, 0.1667, 0.3401], ["H", 0.3333, 0.5, 0.3401], ["H", 0.5, 0.8333, 0.3401], ["H", 0.6667, 0.6667, 0.3401], ["H", 0.6667, 0.1667, 0.3401], ["H", 0.8333, 0.5, 0.3401], ["H", 0.0, 0.8333, 0.3401], ["H", 1.0, 0.3333, 0.3401], ["Ga", 0.0062, 0.5032, 0.9992], ["Ga", 0.1631, 0.8379, 0.0004], ["Ga", 0.0009, 0.0029, 0.0023], ["Ga", 0.1708, 0.3384, 0.9995], ["Ga", 0.341, 0.6715, 0.9998], ["Ga", 0.3364, 0.1698, 0.0069], ["Ga", 0.5062, 0.5084, 0.9975], ["Ga", 0.6707, 0.8379, 0.0005], ["Ga", 0.4958, 0.9959, 0.9975], ["Ga", 0.676, 0.3373, 0.9992], ["Ga", 0.8357, 0.6673, 0.0018], ["Ga", 0.8381, 0.1687, 0.9988], ["N", 0.1724, 0.6733, 0.0126], ["N", 0.334, 0.0021, 0.0142], ["N", 0.1705, 0.1719, 0.0142], ["N", 0.3388, 0.5023, 0.0132], ["N", 0.5031, 0.8373, 0.0138], ["N", 0.5063, 0.3389, 0.0118], ["N", 0.6685, 0.6691, 0.0141], ["N", 0.8349, 0.0043, 0.0144], ["N", 0.6656, 0.1644, 0.0115], ["N", 0.8396, 0.5014, 0.0143], ["N", 0.9993, 0.8363, 0.0153], ["N", 0.0037, 0.3354, 0.0138], ["Ga", 0.1674, 0.667, 0.0545], ["Ga", 0.3337, 0.9984, 0.0558], ["Ga", 0.1657, 0.1678, 0.056], ["Ga", 0.3344, 0.5004, 0.0546], ["Ga", 0.5004, 0.8339, 0.0549], ["Ga", 0.5032, 0.3368, 0.0551], ["Ga", 0.6667, 0.6673, 0.055], ["Ga", 0.8326, 0.0006, 0.0553], ["Ga", 0.6665, 0.1656, 0.0539], ["Ga", 0.835, 0.5004, 0.0552], ["Ga", 0.9996, 0.8333, 0.0559], ["Ga", 0.0001, 0.3335, 0.0548], ["N", 0.0, 0.5, 0.0688], ["N", 0.1667, 0.8333, 0.0688], ["N", 0.0, 0.0, 0.0688], ["N", 0.1667, 0.3333, 0.0688], ["N", 0.3333, 0.6667, 0.0688], ["N", 0.3333, 0.1667, 0.0688], ["N", 0.5, 0.5, 0.0688], ["N", 0.6667, 0.8333, 0.0688], ["N", 0.5, 0.0, 0.0688], ["N", 0.6667, 0.3333, 0.0688], ["N", 0.8333, 0.6667, 0.0688], ["N", 0.8333, 0.1667, 0.0688], ["Ga", 0.0, 0.5, 0.1104], ["Ga", 0.1667, 0.8333, 0.1104], ["Ga", 0.0, 0.0, 0.1104], ["Ga", 0.1667, 0.3333, 0.1104], ["Ga", 0.3333, 0.6667, 0.1104], ["Ga", 0.3333, 0.1667, 0.1104], ["Ga", 0.5, 0.5, 0.1104], ["Ga", 0.6667, 0.8333, 0.1104], ["Ga", 0.5, 0.0, 0.1104], ["Ga", 0.6667, 0.3333, 0.1104], ["Ga", 0.8333, 0.6667, 0.1104], ["Ga", 0.8333, 0.1667, 0.1104], ["N", 0.1667, 0.6667, 0.124], ["N", 0.3333, 1.0, 0.124], ["N", 0.1667, 0.1667, 0.124], ["N", 0.3333, 0.5, 0.124], ["N", 0.5, 0.8333, 0.124], ["N", 0.5, 0.3333, 0.124], ["N", 0.6667, 0.6667, 0.124], ["N", 0.8333, 1.0, 0.124], ["N", 0.6667, 0.1667, 0.124], ["N", 0.8333, 0.5, 0.124], ["N", 0.0, 0.8333, 0.124], ["N", 1.0, 0.3333, 0.124], ["Ga", 0.1667, 0.6667, 0.1655], ["Ga", 0.3333, 1.0, 0.1655], ["Ga", 0.1667, 0.1667, 0.1655], ["Ga", 0.3333, 0.5, 0.1655], ["Ga", 0.5, 0.8333, 0.1655], ["Ga", 0.5, 0.3333, 0.1655], ["Ga", 0.6667, 0.6667, 0.1655], ["Ga", 0.8333, 1.0, 0.1655], ["Ga", 0.6667, 0.1667, 0.1655], ["Ga", 0.8333, 0.5, 0.1655], ["Ga", 0.0, 0.8333, 0.1655], ["Ga", 1.0, 0.3333, 0.1655], ["N", 0.0, 0.5, 0.1791], ["N", 0.1667, 0.8333, 0.1791], ["N", 0.0, 0.0, 0.1791], ["N", 0.1667, 0.3333, 0.1791], ["N", 0.3333, 0.6667, 0.1791], ["N", 0.3333, 0.1667, 0.1791], ["N", 0.5, 0.5, 0.1791], ["N", 0.6667, 0.8333, 0.1791], ["N", 0.5, 0.0, 0.1791], ["N", 0.6667, 0.3333, 0.1791], ["N", 0.8333, 0.6667, 0.1791], ["N", 0.8333, 0.1667, 0.1791], ["Ga", 0.0, 0.5, 0.2207], ["Ga", 0.1667, 0.8333, 0.2207], ["Ga", 0.0, 0.0, 0.2207], ["Ga", 0.1667, 0.3333, 0.2207], ["Ga", 0.3333, 0.6667, 0.2207], ["Ga", 0.3333, 0.1667, 0.2207], ["Ga", 0.5, 0.5, 0.2207], ["Ga", 0.6667, 0.8333, 0.2207], ["Ga", 0.5, 0.0, 0.2207], ["Ga", 0.6667, 0.3333, 0.2207], ["Ga", 0.8333, 0.6667, 0.2207], ["Ga", 0.8333, 0.1667, 0.2207], ["N", 0.1667, 0.6667, 0.2343], ["N", 0.3333, 1.0, 0.2343], ["N", 0.1667, 0.1667, 0.2343], ["N", 0.3333, 0.5, 0.2343], ["N", 0.5, 0.8333, 0.2343], ["N", 0.5, 0.3333, 0.2343], ["N", 0.6667, 0.6667, 0.2343], ["N", 0.8333, 1.0, 0.2343], ["N", 0.6667, 0.1667, 0.2343], ["N", 0.8333, 0.5, 0.2343], ["N", 0.0, 0.8333, 0.2343], ["N", 1.0, 0.3333, 0.2343], ["H", 0.3333, 1.0, 0.256], ["H", 0.1667, 0.1667, 0.256], ["H", 0.3333, 0.5, 0.256], ["H", 0.5, 0.8333, 0.256], ["H", 0.6667, 0.6667, 0.256], ["H", 0.6667, 0.1667, 0.256], ["H", 0.8333, 0.5, 0.256], ["H", 0.0, 0.8333, 0.256], ["H", 1.0, 0.3333, 0.256], ["O", 0.6731, 0.3145, 0.6336], ["O", 0.5459, 0.4687, 0.6835], ["O", 0.8134, 0.6593, 0.8036], ["O", 0.5376, 0.5289, 0.9581], ["O", 0.4174, 0.8559, 0.7267], ["Zr", 0.7758, 0.9287, 0.8759], ["O", 0.192, 0.6844, 0.9167], ["Zr", 0.7707, 0.435, 0.835], ["O", 0.8528, 0.009, 0.6843], ["O", 0.4681, 0.8763, 0.8474], ["O", 0.7913, 0.6882, 0.6921], ["O", 0.0264, 0.3424, 0.9154], ["Zr", 0.3571, 0.3388, 0.8336], ["Zr", 0.534, 0.2053, 0.8911], ["O", 0.1526, 0.8597, 0.8544], ["O", 0.1275, 0.6247, 0.6904], ["O", 0.7473, 0.7864, 0.8454], ["Zr", 0.4123, 0.4194, 0.7534], ["O", 0.5578, 0.375, 0.9072], ["O", 0.1669, 0.1561, 0.6803], ["O", 0.7199, 0.6938, 0.9167], ["O", 0.6966, 0.1789, 0.7418], ["Zr", 0.6858, 0.4941, 0.7169], ["O", 0.5139, 0.9737, 0.6349], ["O", 0.261, 0.4696, 0.6891], ["O", 0.4419, 0.5717, 0.8443], ["O", 0.98, 0.49, 0.6375], ["O", 0.6459, 0.2319, 0.8559], ["O", 0.1014, 0.8322, 0.8011], ["O", 0.8396, 0.6644, 0.9634], ["Zr", 0.1474, 0.5024, 0.7242], ["Zr", 0.0126, 0.1566, 0.8273], ["Zr", 0.4055, 0.6895, 0.8702], ["O", 0.9757, 0.3063, 0.6813], ["Lu", 0.91, 0.887, 0.7127], ["O", 0.3352, 0.5554, 0.7429], ["O", 0.8098, 0.4572, 0.6879], ["Lu", 0.204, 0.8347, 0.7211], ["O", 0.8833, 0.9936, 0.9119], ["O", 0.7057, 0.9031, 0.7342], ["Zr", 0.1958, 0.5132, 0.9361], ["O", 0.9423, 0.5077, 0.8039], ["Zr", 0.5119, 0.7428, 0.7256], ["O", 0.4305, 0.9527, 0.961], ["Zr", 0.6394, 0.956, 0.66], ["O", 0.4883, 0.5125, 0.6332], ["Zr", 0.7781, 0.9368, 0.7753], ["O", 0.1614, 0.3381, 0.6358], ["O", 0.0248, 0.0136, 0.6342], ["Zr", 0.0932, 0.4817, 0.8279], ["Zr", 0.5504, 0.7028, 0.934], ["O", 0.9895, 0.2957, 0.8046], ["Zr", 0.0271, 0.1699, 0.9348], ["O", 0.9605, 0.0437, 0.7474], ["Zr", 0.0062, 0.1517, 0.6586], ["O", 0.7093, 0.3639, 0.9606], ["O", 0.2047, 0.6447, 0.8614], ["Zr", 0.6457, 0.6509, 0.659], ["O", 0.354, 0.0249, 0.9035], ["O", 0.8899, 0.6482, 0.8569], ["O", 0.2301, 0.6542, 0.807], ["O", 0.6798, 0.128, 0.6854], ["Lu", 0.8426, 0.1504, 0.7178], ["O", 0.0064, 0.9992, 0.8584], ["O", 0.3641, 0.5763, 0.9079], ["O", 0.3596, 0.6562, 0.9609], ["Zr", 0.1392, 0.0536, 0.7688], ["Zr", 0.7958, 0.3081, 0.6615], ["O", 0.1661, 0.1432, 0.9128], ["Lu", 0.3501, 0.3531, 0.6637], ["O", 0.1371, 0.8642, 0.9627], ["O", 0.8126, 0.5012, 0.7512], ["O", 0.8069, 0.6541, 0.6355], ["O", 0.4296, 0.0118, 0.8074], ["O", 0.823, 0.1425, 0.6359], ["Zr", 0.9704, 0.6613, 0.7724], ["O", 0.9456, 0.4514, 0.858], ["O", 0.2025, 0.1734, 0.8097], ["Zr", 0.9607, 0.821, 0.832], ["O", 0.0722, 0.8387, 0.9066], ["Zr", 0.6947, 0.5138, 0.9344], ["O", 0.8636, 0.189, 0.9599], ["O", 0.0033, 0.8276, 0.7476], ["O", 0.9464, 0.9732, 0.8017], ["O", 0.0298, 0.4956, 0.9608], ["Zr", 0.0306, 0.6427, 0.8842], ["Lu", 0.8363, 0.3165, 0.7731], ["Zr", 0.6207, 0.6301, 0.8172], ["O", 0.3363, 0.1799, 0.6361], ["O", 0.8089, 0.0789, 0.8488], ["O", 0.7342, 0.07, 0.7922], ["O", 0.5148, 0.3202, 0.7335], ["Lu", 0.9601, 0.6637, 0.6659], ["O", 0.1148, 0.6434, 0.7477], ["Lu", 0.9306, 0.8432, 0.9372], ["O", 0.683, 0.1951, 0.9124], ["Zr", 0.2726, 0.8759, 0.9343], ["O", 0.6693, 0.8395, 0.9619], ["O", 0.5629, 0.7647, 0.6839], ["Zr", 0.2152, 0.0085, 0.6615], ["Zr", 0.8467, 0.3311, 0.934], ["O", 0.0653, 0.8597, 0.6899], ["O", 0.3093, 0.6497, 0.634], ["O", 0.5916, 0.4455, 0.8375], ["Zr", 0.1661, 0.5175, 0.6582], ["O", 0.2813, 0.0145, 0.7498], ["O", 0.8739, 0.5181, 0.9131], ["Zr", 0.6162, 0.0852, 0.8245], ["O", 0.3468, 0.0181, 0.691], ["O", 0.1794, 0.3407, 0.9602], ["Lu", 0.4877, 0.1063, 0.7279], ["O", 0.6181, 0.757, 0.7872], ["O", 0.5811, 0.8212, 0.8951], ["Zr", 0.2804, 0.8361, 0.8246], ["O", 0.5912, 0.5964, 0.7361], ["O", 0.141, 0.8269, 0.6372], ["O", 0.4463, 0.4453, 0.7949], ["O", 0.1733, 0.3429, 0.8442], ["O", 0.689, 0.28, 0.8054], ["O", 0.6787, 0.8276, 0.6339], ["O", 0.003, 0.0236, 0.964], ["Zr", 0.1851, 0.0333, 0.8825], ["O", 0.9922, 0.3372, 0.7409], ["O", 0.236, 0.2418, 0.7522], ["O", 0.3526, 0.1957, 0.8619]]}, "definitions": "The barrier for holes is the channel's valence edge less the insulator's, and that for electrons is the insulator's conduction edge less the channel's. By our own rule, the glass's valence edge passes over one filled level for every 20 anions, which in oxides usually puts it 0.2 to 0.7 eV under the highest, and with nitrogen can put it further. Its conduction edge passes over up to as many empty levels that are spread over fewer than ten atoms.", "run_times": ["r²SCAN and HSE06 on the channel's crystal (4 atoms): 11 s on 16 vCPUs (Intel Xeon).", "melt, quench and vibrations of the glass with PET-MAD, 6 runs (87 atoms): 1,240 to 1,305 s each on 4 vCPUs (AMD EPYC).", "r²SCAN relaxation of the glass in the DFT code, 6 runs (87 atoms): 275 to 957 s each on 16 vCPUs (Intel Xeon).", "levels of the glass in the DFT code, once with HSE06 and twice with dielectric-dependent PBE0, 6 runs (87 atoms): 251 to 501 s each on 16 vCPUs (Intel Xeon).", "melt and quench of the insulator on the channel with PET-MAD, 10 runs (293 atoms): 653 to 1,608 s each on 16 vCPUs (AMD EPYC, Intel Xeon).", "r²SCAN relaxation of the stack in the DFT code, 10 runs (383 atoms): 479 to 1,152 s each on 16 vCPUs (Intel Xeon)."]}